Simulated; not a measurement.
{"formula": "La3Y3Au4", "space_group": "Amm2", "property": "electric field gradients and quadrupole couplings", "method": {"name": "r²SCAN", "program": "dft", "known_error": "These runs use the DFT code's usual PAW data, as the ground state did."}, "notes": ["The gradients are for atoms at rest. Vzz is the tensor's principal value of largest size. A coupling is the size of eQVzz/h, for the isotope's tabulated quadrupole moment Q (Stone, IAEA, INDC(NDS)-0833, 2021). A site's number counts its element's sites in the structure's order.", "Spin–orbit coupling is left out, which can move the gradients at and beside Au. In our tests it moved some heavy elements' by next to nothing, and Bi's in Bi₂Se₃ by over half."], "caution": "Some of these results are doubtful; see the notes after them.", "structure": {"cell": {"a": 3.954, "b": 11.889, "c": 11.7}, "sites": [["La", "2a", 0, 0, 0], ["La", "4d", 0, 0.1652, 0.3475], ["Y", "2a", 0, 0, 0.6732], ["Y", "4e", 0.5, 0.2496, 0.5968], ["Au", "2b", 0.5, 0, 0.2101], ["Au", "2b", 0.5, 0, 0.4815], ["Au", "4e", 0.5, 0.1295, 0.8325]], "relaxed_in": "r²SCAN", "starting_structure": "a calculated one from the Alexandria database"}, "values": {"sites": {"La1": {"Vzz_1e21_V_per_m2": -4.12, "asymmetry": 0.98, "isotope": "139La", "quadrupole_coupling_size_MHz": 20.5, "highest_NQR_line_MHz": 3.95}, "La2": {"Vzz_1e21_V_per_m2": 5.6, "asymmetry": 0.43, "isotope": "139La", "quadrupole_coupling_size_MHz": 27.9, "highest_NQR_line_MHz": 5.86}, "Y1": {"Vzz_1e21_V_per_m2": -2.91, "asymmetry": 0.33}, "Y2": {"Vzz_1e21_V_per_m2": -4.13, "asymmetry": 0.68}, "Au1": {"Vzz_1e21_V_per_m2": 29.1, "asymmetry": 0.54, "Vzz_axis": "along a", "isotope": "197Au", "quadrupole_coupling_size_MHz": 385, "highest_NQR_line_MHz": 202}, "Au2": {"Vzz_1e21_V_per_m2": 29.1, "asymmetry": 0.64, "Vzz_axis": "along a", "isotope": "197Au", "quadrupole_coupling_size_MHz": 385, "highest_NQR_line_MHz": 205}, "Au3": {"Vzz_1e21_V_per_m2": 27.2, "asymmetry": 0.62, "Vzz_axis": "along a", "isotope": "197Au", "quadrupole_coupling_size_MHz": 360, "highest_NQR_line_MHz": 191}}}, "ground_state": {"method": "r²SCAN", "program": "dft", "energy_above_hull_meV_per_atom": 43, "magnetic_order": "ferromagnetic", "kind_of_order_is_decided_in_this_method": false}, "notes_on_the_results": {"notes": ["By Löwdin's projections in the DFT code, Au1's d orbitals hold 9.57 electrons, and dxy + dx²−y² − (dxz + dyz)/2 − dz² is −0.02, with z along the axis of Vzz; Au2's d orbitals hold 9.56 electrons, and dxy + dx²−y² − (dxz + dyz)/2 − dz² is −0.02, with z along the axis of Vzz; Au3's d orbitals hold 9.56 electrons, and dxy + dx²−y² − (dxz + dyz)/2 − dz² is −0.02, with z along the axis of Vzz. These counts move charge from anions to cations, so they compare only between sites with like neighbours, and to about 0.03 electron. A positive imbalance makes Vzz more positive, but uneven p orbitals, which aren't counted, often outweigh it.", "The gradient at Au1, Au2 and Au3 is less sure than the known error says. Those of linear gold(I) were 11 to 38% too small, and those of square-planar gold(III) up to 1.9 mm/s off, most of all where the measured one is near zero.", "At La1, La2, Y1 and Y2, a coarser mesh of k-points may change the gradient by up to a quarter, or by 0.04 × 10²¹ V/m² where it is small.", "Where the asymmetry is near 1, Vzz's sign and axis say little.", "The remaining notes are on the crystal's structure and ground state.", "The magnetic order is undecided, since a rougher run with opposed spins, which are slight within the atomic spheres, ended near or below parallel spins and wasn't followed up. DFT often gives a metal weak moments that the real one lacks, so this one's may not be real."]}, "run_times": {"this_property": ["r²SCAN single point with electric field gradients (10 atoms, 1,400 k-points, spin-polarised): 6.3 min on 16 vCPUs (Intel Xeon).", "r²SCAN single point with electric field gradients on a coarser k-mesh as a check (10 atoms, 704 k-points, spin-polarised): 5.7 min on 16 vCPUs (Intel Xeon).", "r²SCAN single point, 2 runs (10 atoms, 324 k-points, spin-polarised): 2.1 to 2.8 min each on 16 vCPUs (AMD EPYC).", "Together these used 4.5 vCPU-hours."]}}